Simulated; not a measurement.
{"formula": "Ga2Ge2O7", "space_group": "C2/m", "property": "band gap under pressure", "method": {"name": "r²SCAN, from cells of slightly less and more volume with the shape and atoms relaxed, at 0 K", "program": "dft", "known_error": "In our tests of r²SCAN on nine mostly stiff crystals without moments, the gap's dE/d ln V was on average 1.0 eV from the measured one and its dE/dP 7 meV per GPa, though a soft crystal's error per GPa can be many times that."}, "notes": ["The remaining notes are on the crystal's structure and ground state.", "The gap in r²SCAN is typically 20 to 30% too narrow, by our tests."], "caution": "The crystal's structure or ground state is in some doubt; see the notes after the results.", "structure": {"cell": {"a": 6.114, "b": 8.454, "c": 4.888, "beta": 101.78}, "sites": [["Ga", "4g", 0, 0.309, 0], ["Ge", "4i", 0.2488, 0, 0.3944], ["O", "2c", 0, 0, 0.5], ["O", "4i", 0.4291, 0, 0.7354], ["O", "8j", 0.2362, 0.1771, 0.2017]], "relaxed_in": "r²SCAN", "starting_structure": "a calculated one from the Open Quantum Materials Database"}, "values": {"gap_slope_with_pressure_meV_per_GPa": 49.9, "gap_slope_with_log_volume_eV": -8.62, "least_direct_gap_slope_with_log_volume_eV": -8.71, "hydrostatic_bulk_modulus_GPa": 173}, "ground_state": {"method": "r²SCAN", "program": "dft", "energy_above_hull_meV_per_atom": 82, "band_gap_eV": 3.32, "magnetic_order": "none"}, "notes_on_the_results": {"notes": ["With 2% less and more volume (steps of 0.02 in ln V), and the shape and atoms relaxed, the pressure changes by +3.60 and −3.31 GPa, which is a bulk modulus of 173 GPa. Each 1% of volume changes a by 0.13%, b by 0.51% and c by 0.34%, and the angles too.", "The r²SCAN gap changes by +172 meV when squeezed and by −173 meV when stretched, so dE/d ln V is −8.62 eV and dE/dP is 49.9 meV per GPa.", "The least direct gap changes by +174 meV when squeezed and by −175 meV when stretched, so its dE/d ln V is −8.71 eV and its dE/dP is 50.4 meV per GPa.", "The remaining notes are on the crystal's structure and ground state.", "Another structure of this formula, one built by analogy in space group C2/c, lies 47 meV per atom below the crystal."]}, "run_times": {"this_property": ["r²SCAN relaxation in a fixed cell, 9 runs (11 atoms, 324 k-points): from 10 s (2 steps) to 20 s (6 steps) on 16 vCPUs (AMD EPYC), summing to 2.0 min.", "r²SCAN single point with band energies, 3 runs (11 atoms, 80 k-points): from 14 s to 15 s (both of those: bands at 69 k-points) on 4 vCPUs (AMD EPYC), summing to 44 s.", "Together these used 35 vCPU-minutes."]}}